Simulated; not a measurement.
{"formula": "TiCoRuAl", "space_group": "F-43m", "property": "piezoelectric response", "method": {"name": "r²SCAN, from the Berry phases and stresses of strained cells, the Born charges and the vibrations at Γ, at 0 K", "program": "dft", "known_error": "In our tests of r²SCAN on three crystals like wurtzite, d₃₃ was 2 to 20% from the measured one, and a soft crystal's coefficients, or those whose electrons' and atoms' parts largely cancel, can be much further off."}, "notes": ["The remaining notes are on the crystal's structure and ground state.", "In an intermetallic compound, boride, carbide or silicide of a transition metal, the gap in r²SCAN can be too wide as well as too narrow."], "caution": "Some of these results are doubtful; see the notes after them.", "structure": {"cell": {"a": 5.917}, "sites": [["Ti", "4a", 0, 0, 0], ["Co", "4c", 0.25, 0.25, 0.25], ["Ru", "4d", 0.75, 0.75, 0.75], ["Al", "4b", 0.5, 0.5, 0.5]], "relaxed_in": "r²SCAN", "starting_structure": "a calculated one, made by putting other elements into a structure from the Materials Project or the Crystallography Open Database and relaxing it with the learned potential PET-OMat"}, "values": {"largest_longitudinal_e_C_per_m2": null, "largest_longitudinal_d_pC_per_N": null, "largest_shear_d_pC_per_N": null, "size_of_hydrostatic_d_pC_per_N": null, "largest_longitudinal_g_mV_m_per_N": null, "largest_thickness_coupling_k2_percent": null, "largest_shear_thickness_coupling_k2_percent": null, "largest_clamped_film_e31f_C_per_m2": null, "largest_harvesting_figure_GPa": null, "e_C_per_m2": null, "d_pC_per_N": null}, "ground_state": {"method": "r²SCAN", "program": "dft", "energy_above_hull_meV_per_atom": 0, "magnetic_order": "none"}, "notes_on_the_results": {"notes": ["No reliable coefficients were found. A strained cell's Berry phase couldn't be found, as happens where a gap nearly closes.", "Its numbers would have been too unsure to count in any case. In r²SCAN the least direct gap is only 0.16 eV, under our limit of 0.3 eV, below which the response to a field may not be converged."]}, "run_times": {"this_property": ["r²SCAN DFPT Γ-point phonons, permittivity and Born charges with their ground state (4 atoms, 9×9×9 k-mesh, 33×33×33 k-mesh for the density and further k-points of its own for the field's response): 86 s on 4 vCPUs (AMD EPYC).", "r²SCAN single point with Berry-phase polarisation (4 atoms, 11×11×11 k-mesh): 7 s on 4 vCPUs (AMD EPYC).", "r²SCAN single point with Berry-phase polarisation, stopped by an error, 2 runs (4 atoms, 11×11×11 k-mesh): 10 s each on 16 vCPUs (AMD EPYC).", "Together these used 12 vCPU-minutes."]}}